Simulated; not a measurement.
{"capacitor": "A film of polar (Pca2₁) HfO₂ (001), 8 cation planes thick, at the polar bulk's lattice, between B-ended TiB₂(0001) electrodes", "model": "It's a periodic stack at 0 K, which starts as one domain with abrupt, coherent interfaces, though the search may move their outermost anions. One slab of the electrode joins the film's top to the next image's bottom, which shorts the capacitor. The cell's area is 78.5 Å², each plane has 6 of the film's cations, and the electrodes are strained onto it. Unless a change is named, the film starts stoichiometric, with each face ending in half of a plane of O, one for each outermost cation. Polarisation is counted from the cubic fluorite's, with every O kept between its two planes of cations.", "method": "Plane-wave PAW DFT in VASP 6.6.1 at 520 eV, with 2 irreducible k-points, Gaussian smearing of 0.15 eV and no spin. For each face the learned potential PET-MAD proposed structures, from a basin-hopping search of the registry and the outermost atoms' places, at one orientation of the electrode. Where it found several low ones, they were ranked by three DFT steps each, in a film of 6 cation planes whose middle was held as in the bulk. The whole stack's atoms and its third cell vector were then relaxed in r²SCAN+rVV10, with PET-MAD proposing the steps. Every other method is a single point on that structure. A barrier is the distance from the Fermi level to the film's band edge, extrapolated to its outermost cations along the straight line of the electrostatic potential at its middle's atoms, whose slope is the field. In a polar (001) fluorite that line is fitted with a tail from each face, which falls to 31% a plane, so its field is the one that the middle would have without the faces' distortions. r²SCAN+rVV10's edges are those of a crystal that repeats the film's middle, on a Γ-centred mesh and without spin–orbit coupling. Each other method's edges are those, moved by its difference from r²SCAN+rVV10 in the bulk. r²SCAN+rVV10, PBEsol, LDA and RPBE, whose gaps are too small, are each self-consistent in the whole stack, as is TASK, whose gap is wider. The values with HSE06's edges keep r²SCAN+rVV10's potential and Fermi level in the stack. The polarisation is the Berry phase of the crystal that repeats the middle, and the displacement field adds the electrons' response to the film's field, by PBEsol's optical permittivity. A layer's offset is null where it lacks a fifth or more of the bulk's anions. A contact is a pair within 1.2 times the sum of its covalent radii, and isn't a bond where anions lie between two metals.", "known_errors": "These ideal interfaces miss our marks against measured ones, which are rough, oxidised and full of defects. Our 52 barriers with HSE06's edges are a mean of 0.6 eV (28%) off, counting three that we couldn't calculate as wholly wrong, and their changes between electrodes 0.47 eV (94%), with 71% of signs right. In GaN the Fermi level always came out too near the valence band, by up to 1.2 eV. In our own tests, HSE06 in the whole stack differed from its edges alone by a mean of 0.15 eV, and by up to 0.7 (25%). An electrode twice as thick moved two stacks' barriers by up to 0.07 eV (3%), and Quantum ESPRESSO matched VASP's PBEsol barriers to a mean of 0.01 eV (under 1%). The barriers' changes on switching also miss our mark. Eight are a mean of 0.7 eV (130%) from measured ones, which is worse than guessing no change. SrRuO₃'s screening length on BaTiO₃ is 2.1 and 3.4 times two measured ones. An electrode twice as thick moved two stacks' changes by 0.05 eV (14 and 10%). Faces of nearly the same energy can have very different barriers, and the search can miss a lower one. Between HfO₂, Hf₀.₅Zr₀.₅O₂ and ZrO₂ on one electrode, beyond the usual shift between those films, 30% of the barriers differed by over 0.25 eV (14% of their mean), and the worst by 2.5 eV, which can reverse the change on switching. So such a difference may come from the face that was found, and not from the film or electrode.", "numerical_checks": "The relaxation took 7 DFT points, and left a largest force of 0.017 eV/Å. With the faces' tails fitted, r²SCAN+rVV10's voltage across the film, as the top's barrier less the bottom's, is 0.85 V, where a plain line gives 0.51. A single point with spin ended with no moment over 0.05 µB. A finer k-mesh moves PBEsol's barriers by up to 0.006 eV (0.1% of its gap), and the voltage across the film from 0.805 to 0.810 V (by 1%).", "the_film's_bulk": {"lattice": "stress-free", "atoms_in_its_cell": 12, "that_cell's_r²SCAN+rVV10_edges_A": [5.221, 5.012, 5.035], "angles_deg": [90.0, 90.0, 90.0], "gaps_eV": {"r²SCAN+rVV10": 4.95, "PBEsol": 4.36, "LDA": 4.28, "RPBE": 4.54, "TASK": 5.82, "HSE06": 6.12}, "the_polar_phase's_r²SCAN+rVV10_polarisation_across_the_film_uC_per_cm2": 54.8, "its_PBEsol_optical_permittivity": 5.0}, "the_electrodes": {"crystal": "AlB₂-type TiB₂", "face": "B-ended TiB₂(0001)", "r²SCAN+rVV10_bulk_a_b_c_A": [3.023, 3.023, 3.215], "principal_strains_to_fit_the_film_percent": [-0.3, -0.5], "atomic_planes": 7, "atoms_in_its_first_plane": {"B": 20}}, "on_switching": {"about": "The downward state is the upward one inverted. Each polarity has its own lowest interfaces, so these include any change in their bonding or registry, which a real electrode may not follow. The effective screening length is ε₀ times the barrier's change over the displacement field's, and is negative where that bonding outweighs the imperfect screening."}, "polarised_upwards": {"outcome": "It stays polar, with 116% of the bulk's polarisation across its middle.", "between_the_outermost_cation_planes_A": 17.44, "barriers_at_the_bottom_and_top_eV": {"HSE06's edges on r²SCAN+rVV10's line-up": {"for_electrons": [2.79, 3.63], "for_holes": [3.45, 2.6]}, "r²SCAN+rVV10": {"for_electrons": [2.36, 3.21], "for_holes": [2.7, 1.85]}, "PBEsol": {"for_electrons": [2.08, 2.89], "for_holes": [2.4, 1.59]}, "LDA": {"for_electrons": [2.0, 2.79], "for_holes": [2.39, 1.6]}, "RPBE": {"for_electrons": [2.22, 3.05], "for_holes": [2.45, 1.61]}, "TASK": {"for_electrons": [2.87, 3.8], "for_holes": [3.07, 2.14]}, "PBEsol_on_a_finer_k-mesh": {"for_electrons": [2.09, 2.9], "for_holes": [2.4, 1.59]}}, "r²SCAN+rVV10_in_the_middle": {"upward_polarisation_of_its_structure_at_no_field_uC_per_cm2": 63.4, "upward_displacement_field_uC_per_cm2": 65.6, "strain_across_the_film_percent": -0.6}, "r²SCAN+rVV10_cation_planes_from_the_bottom": {"height_A": [0.0, 2.51, 5.02, 7.53, 10.04, 12.53, 14.97, 17.44], "cations'_offset_above_their_layer's_anions_A": [null, 0.32, 0.33, 0.33, 0.34, 0.35, 0.33, null], "that_offset_in_the_bulk_A": [0.29, 0.29, 0.29, 0.29, 0.29, 0.29, 0.29, 0.29], "states_at_the_Fermi_level_per_eV_and_cation": [0.053, 0.0023, 0.00012, 1e-05, 2.3e-05, 0.00029, 0.0032, 0.073], "nearest_phase_of_each_pair_of_neighbouring_layers": ["polar upwards", "polar upwards", "polar upwards", "polar upwards", "polar upwards", "polar upwards", "polar upwards, but distorted"], "cations'_mean_Bader_charge_e": [2.57, 2.65, 2.65, 2.65, 2.65, 2.66, 2.65, 2.47]}, "r²SCAN+rVV10_interfaces": {"bottom": {"outermost_cations_to_the_electrode's_first_plane_A": 2.62, "that_plane's_buckling_A": 0.41, "outermost_non-metals'_heights_beyond_those_cations_A": {"O": [1.07, 1.08, 1.09, 1.32, 1.39, 1.39]}, "contacts_from_the_film_to_the_electrode": [{"pair": "O–B", "per_nm2": 11.5, "shortest_and_mean_A": [1.46, 1.5]}, {"pair": "Hf–B", "per_nm2": 19.1, "shortest_and_mean_A": [2.67, 2.88]}], "Bader_charge_of_the_electrode's_nearer_half_e_per_nm2": 4.19, "outermost_non-metals'_mean_Bader_charges_e": {"O": -1.47}, "search": "PET-MAD relaxed 192 structures, and DFT tried 4. In J/m² over the chosen one they had 0.13, 0.18, 0.19, 0.00 in r²SCAN+rVV10, roughly, and -0.05, -0.04, -0.02, 0.00 on PET-MAD."}, "top": {"outermost_cations_to_the_electrode's_first_plane_A": 2.17, "that_plane's_buckling_A": 0.45, "outermost_non-metals'_heights_beyond_those_cations_A": {"O": [-0.53, -0.52, 0.43, 0.44, 0.46, 0.75]}, "contacts_from_the_film_to_the_electrode": [{"pair": "O–B", "per_nm2": 6.4, "shortest_and_mean_A": [1.53, 1.58]}, {"pair": "Hf–B", "per_nm2": 35.7, "shortest_and_mean_A": [2.46, 2.72]}, {"pair": "Hf–Ti", "per_nm2": 7.6, "shortest_and_mean_A": [3.61, 3.83]}], "the_film_is_reconstructed_here": "Its atoms under the outermost cations lie up to 1.0 Å from the bulk's sites.", "Bader_charge_of_the_electrode's_nearer_half_e_per_nm2": -1.24, "outermost_non-metals'_mean_Bader_charges_e": {"O": -1.37}, "search": "PET-MAD relaxed 192 structures, and DFT tried 4. In J/m² over the chosen one they had 0.00, 0.02, 0.01, 0.12 in r²SCAN+rVV10, roughly, and 0.00, 0.01, 0.02, 0.10 on PET-MAD."}}, "r²SCAN+rVV10_structure": {"formula": "O96Hf48B80Ti30", "cell_A": [[5.221, 0.0, 0.0], [0.0, 15.035, 0.0], [-2.214, 1.529, 31.815]], "only_these_atoms_are_printed": "those from 0.7 Å inside the outermost cations' planes to 3.7 Å outside", "atoms_x_y_z_A": "B 1.68 10.77 -2.91; B 4.32 0.33 -2.72; B 3.37 7.60 -2.71; B 1.73 7.64 -2.70; B 4.26 12.23 -2.66; B 0.76 0.27 -2.65; B 1.62 13.80 -2.64; B 3.36 10.77 -2.64; B 0.80 12.25 -2.63; B 0.80 6.24 -2.60; B 1.68 1.70 -2.60; B 4.22 3.22 -2.59; B 4.31 6.19 -2.57; B 3.46 4.71 -2.57; B 3.38 1.74 -2.54; B 3.43 13.84 -2.54; B 0.76 3.18 -2.53; B 4.22 9.16 -2.51; B 1.71 4.76 -2.50; B 0.89 9.23 -2.50; O 1.17 13.05 -1.39; O 3.84 11.51 -1.39; O 1.18 3.95 -1.32; O 3.55 13.97 -1.09; O 3.94 8.97 -1.08; O 1.19 9.38 -1.07; Hf 5.06 5.26 -0.18; Hf 2.51 2.64 -0.14; Hf 5.09 15.01 -0.08; Hf 2.46 7.92 -0.04; Hf 2.58 12.64 0.16; Hf 5.04 10.07 0.29; O 0.82 1.71 0.48; O 3.32 6.13 0.49; O 0.75 6.80 0.63; O 3.49 1.07 0.66; O 2.08 11.84 16.91; O 4.69 10.86 16.92; Hf 0.26 12.61 17.36; Hf 0.18 2.54 17.40; Hf 2.80 5.04 17.40; Hf 2.86 10.12 17.44; Hf 2.82 14.94 17.50; Hf 0.14 7.91 17.53; O 2.11 1.82 17.87; O 4.75 0.64 17.87; O 4.54 6.05 17.90; O 1.80 6.77 18.19; B 4.70 0.27 19.38; B 2.07 1.75 19.42; B 4.64 6.22 19.42; B 2.13 7.78 19.48; B 1.21 9.28 19.50; B 2.04 13.72 19.54; B 3.79 13.72 19.55; B 4.66 9.31 19.56; B 1.26 6.21 19.57; B 4.65 3.27 19.64; B 4.68 12.25 19.66; B 1.17 12.24 19.67; B 3.79 10.78 19.68; B 2.07 10.77 19.68; B 3.83 7.83 19.69; B 1.15 3.29 19.71; B 2.07 4.69 19.74; B 1.23 0.18 19.75; B 3.75 4.69 19.76; B 3.81 1.80 19.83; Ti 2.96 0.24 21.14; Ti 0.35 7.77 21.14"}}, "run_times": ["r²SCAN+rVV10 relaxation of the film's bulk crystal in VASP (12 atoms): 678 s on 32 vCPUs (AMD EPYC).", "r²SCAN+rVV10, PBEsol, LDA, RPBE, TASK band edges of the film's bulk crystal in VASP (12 atoms): 100 s on 32 vCPUs (AMD EPYC).", "HSE06 band edges of the film's bulk crystal in VASP (12 atoms): 1,671 s on 32 vCPUs (AMD EPYC).", "r²SCAN+rVV10 Berry phases and PBEsol optical permittivity of the film's bulk crystal in VASP (12 atoms): 1,045 s on 32 vCPUs (AMD EPYC).", "r²SCAN+rVV10 relaxation of an electrode's bulk crystal in VASP (3 atoms): 195 s on 16 vCPUs (AMD EPYC).", "search for an interface's structure with the learned potential PET-MAD, 2 runs (182 atoms): 1,099 to 1,220 s each on 32 vCPUs (AMD EPYC).", "first relaxation of a capacitor with the learned potential PET-MAD, 8 runs (218 to 254 atoms): 19 to 28 s each on 8 vCPUs (AMD EPYC, Intel Xeon).", "r²SCAN+rVV10 relaxation of a capacitor in VASP, with steps from PET-MAD, 8 runs (218 to 254 atoms): 1,852 to 9,518 s each on 32 vCPUs (AMD EPYC, Intel Xeon).", "r²SCAN+rVV10 single point of a capacitor in VASP, with Bader charges by critic2 (254 atoms): 2,712 s on 32 vCPUs (AMD EPYC).", "PBEsol, LDA, RPBE single points of a capacitor in VASP (254 atoms): 4,119 s on 32 vCPUs (AMD EPYC).", "PBEsol single point of a capacitor in VASP (254 atoms): 9,225 s on 32 vCPUs (AMD EPYC).", "r²SCAN+rVV10 single point of a capacitor with spin in VASP (254 atoms): 5,146 s on 32 vCPUs (AMD EPYC).", "TASK single point of a capacitor in VASP (254 atoms): 3,361 s on 32 vCPUs (AMD EPYC).", "r²SCAN+rVV10 band edges and Berry phase of a crystal that repeats the film's middle in VASP (12 atoms): 68 s on 32 vCPUs (AMD EPYC)."]}